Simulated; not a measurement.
{"formula": "YbBi2O4I", "space_group": "P4/mmm", "property": "magnetic ground state among collinear orders", "method": {"name": "r²SCAN", "program": "dft", "known_error": "On compounds of Ce, Yb and the actinides in our tests, it told rightly whether a magnet has a net moment or is an antiferromagnet in 29 of 41, and gave moments to 30 of 43 that have no magnetic order."}, "notes": ["The moments are spins alone, and a site's is that within a sphere whose radius is about 0.4 of its atom's shortest bond.", "The values with spin–orbit coupling rest on a further run, with no atom moved and the spins started along c. All the others leave it out.", "r²SCAN binds trivalent Yb too weakly, by about 0.6 eV for each Yb atom beyond its usual error, and divalent YbCl₂ by 0.4, in our tests against measurement. It also puts Yb's filled 4f levels too high, which narrows the gap of a compound of divalent Yb or closes it.", "Beside the open 4f shell of trivalent Ce, Eu or Yb, the gap in r²SCAN usually opens at the 4f levels, and was 4 to 8 times too narrow in our tests on five oxides.", "With spin–orbit coupling a gap in r²SCAN is usually too narrow, so it needn't be nearer the real one than the gap without."], "caution": "Some of these results are doubtful; see the notes after them.", "structure": {"cell": {"a": 3.885, "c": 9.668}, "sites": [["Yb", "1a", 0, 0, 0], ["Bi", "2h", 0.5, 0.5, 0.2532], ["O", "4i", 0, 0.5, 0.1393], ["I", "1b", 0, 0, 0.5]], "relaxed_in": "r²SCAN", "starting_structure": "a measured one from the Crystallography Open Database"}, "values": {"magnetic_order": "antiferromagnetic", "kind_of_order_is_decided_in_this_method": true, "net_moment_μB_per_formula_unit": 0.0, "site_moments_μB": {"Yb": [0.9, -0.9]}, "with_spin_orbit": {"sizes_of_spin_moments_μB": {"Yb": 0.83}}, "without_it_on_the_same_k_points": {"sizes_of_spin_moments_μB": {"Yb": 0.9}}, "list_of_orders": [{"order": "the ground state's order (spins opposed in half of the Yb–Yb pairs at 3.88 Å and all at 9.67 Å)", "energy_meV_per_magnetic_atom": -3.2}, {"order": "spins opposed in half of the Yb–Yb pairs at 3.88 Å and none at 9.67 Å", "energy_meV_per_magnetic_atom": -3.2}, {"order": "spins opposed in all of the Yb–Yb pairs at 3.88 Å and all at 9.67 Å", "energy_meV_per_magnetic_atom": -1.8}, {"order": "spins opposed in all of the Yb–Yb pairs at 3.88 Å and none at 9.67 Å", "energy_meV_per_magnetic_atom": -1.7}, {"order": "parallel spins", "energy_meV_per_magnetic_atom": 0}]}, "measured": ["The measured magnetic order is antiferromagnetic, at low temperature (quoted by Kelly et al., arXiv:2603.09525, 2026).", "A real order can be non-collinear, or repeat over a longer distance than any of the few arrangements that are calculated.", "Measured: saturation moment per atom 0.225 μB (tetragonal P4/mmm, powder, in a saturating field, 0.4 K, isothermal magnetization up to 70 kOe)."], "ground_state": {"method": "r²SCAN", "program": "dft", "energy_above_hull_meV_per_atom": 0}, "notes_on_the_results": {"notes": ["By their coarse meshes of k-points, the list's energies can be several meV off.", "Spins are opposed in half of the Yb–Yb pairs at 3.88 Å and in all at 5.49 Å. The spins form alternating (101) layers, 3.6 Å apart.", "This is the lowest state found from seven collinear starts. The list's distances and energies, per Yb, are from rougher runs with fewer k-points, on the structure relaxed from parallel spins. With the full k-points, and relaxed only where that promised a gain, this state lies 3.2 meV per Yb below parallel spins. Relaxing this order promised next to no gain, so its structure is the one to which the parallel start relaxed. The list leaves out further states, from −0.1 up."]}}